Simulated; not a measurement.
{"material": "amorphous SiO₂/largely crystalline HfO₂ with an oxide layer of 75% Al and 25% Hg", "family": "dipole layers between amorphous silica and largely crystalline hafnia", "design": {"dopant": "Al", "codopant": "Hg", "share": 25}, "added_cations_1e14_per_cm2": {"Al": 5.44, "Hg": 1.81}, "method": "Learned potentials made this structure. NEP89 quenched the two films, and PET-MAD relaxed them, and then, with every mass set to 25 u, melted the middle of the stack at 5000 K, held it at 3200 K for 4.5 ps, cooled it to 1400 K in 9 ps and then to 100 K, and relaxed it. r²SCAN at 500 eV (PAW, Γ point, dipole correction) then relaxed it for up to 12 steps, towards 0.12 eV/Å. Atoms tagged 0 stayed where the potentials put them, and those tagged 2 moved as one body. The undoped stacks' and crystalline oxides' values were calculated beforehand in the DFT code, with the same PAW files. A threshold shift is the vacuum step of a blank, which is the same stack with a layer of HfO₂, less this stack's.", "check_against_measurements": "This method missed its check: for six elements, differences between mean shifts were 0.32 V off, where 0.25 was allowed and predicting no change gives 0.44. That supports a large change's direction, and not its size. The other quantities are unchecked. Measured with Al alone, in other stacks: +40 mV for each 10¹⁴/cm² (Suarez-Segovia et al., IEEE Electron Device Letters), and +0.12 V for 0.56 nm of its oxide (Zheng et al., IEEE Transactions on Electron Devices, 2022). No measured shift was compared for Hg.", "limits": "There is no silicon channel, gate metal or fixed charge, and the layer was put at the interface by hand. The potentials have no explicit long-range electrostatics. PET-MAD's energies favour large dipoles more than r²SCAN's do, so it probably exaggerates differences between layers. The slab's free faces can set its gap. The melt's height is fixed by an assumed volume for each oxide, which the added thickness mostly repeats.", "note": "This is one small glass. Its step scatters from glass to glass by 0.6 to 1.2 V, depending on the layer, so only the mean of many is a prediction. A state's shares are as the DFT code divides it among the atoms, and another division would give other shares.", "zero_of_the_shifts": "The blank only adds HfO₂ to HfO₂, which should shift nothing, yet its vacuum step lies 0.26 ± 0.05 V from that of the stack with no layer, for an unknown cause. So the zero of these shifts is unsure by about that much, and those from the blank were mostly more negative than the measured ones.", "threshold_shift_of_all_cells_V": {"mean": -0.363, "standard_error": 0.088, "cells": 101, "mean_from_the_stack_with_no_layer": -0.082}, "r2SCAN": {"vacuum_step_hafnia_less_silica_eV": -1.865, "slab_gap_eV": 2.467, "highest_filled_state_shares": {"O": 0.95, "Si": 0.03, "Hf": 0.0, "Al": 0.01, "Hg": 0.0}, "lowest_empty_state_shares": {"O": 0.48, "Si": 0.01, "Hf": 0.02, "Al": 0.01, "Hg": 0.47}, "threshold_shift_V": 0.036, "largest_force_left_eV_per_angstrom": 0.407, "dopants": {"Al": {"effective_coordination_number": 4.05, "oxygen_bond_angstrom": 1.768, "share_of_its_oxygens_on_Si": 0.45, "share_of_its_oxygens_on_Hf": 0.55}, "Hg": {"effective_coordination_number": 2.76, "oxygen_bond_angstrom": 2.152, "share_of_its_oxygens_on_Si": 0.33, "share_of_its_oxygens_on_Hf": 0.5}}, "Si_O_Si_bridges": 39, "oxygens_on_one_Si": 20, "O_O_bonds": 0}, "structure_from_the_learned_potentials": {"cell_angstrom": [10.5, 10.5, 29.0], "elements": "O O Si O O Si O O O O Si Si O Si O O Si Si Si O Si O O O Si Si O O O O Si Si O O O O Si O O O O O Si O Si Si O Si O O O O Si O O O O O O O O Si O Si Si Si O O Si O O O O O Hf O O O O O O Hf Hf Hf Hf O Hf Hf O O O O O O O Hf O Hf O O O O O O Hf O Hf Hf O O Hf O Hf O O O O O Hf Hf Hf O O Hf O O O Hf O O O Hf Hf O O Hf O O O O Hf Hf O O O O O O O O O O Al O Hg Al Al O Hg O Al Al Al", "tags": "1001110011011110011100101001010001101000000101000011000101100111111101012112212121111221111122222121122112221122212211111111222211122122121122221111111111111111111", "positions_angstrom": [[8.866, 6.777, 17.643], [4.109, 6.675, 7.564], [1.584, 4.051, 8.087], [9.294, 0.395, 11.96], [4.553, 6.138, 11.247], [2.928, 3.322, 10.503], [2.352, 7.379, 5.81], [8.678, 5.124, 7.704], [2.677, 1.855, 9.925], [8.746, 3.59, 9.796], [1.629, 8.667, 6.531], [0.006, 6.105, 18.438], [8.051, 1.25, 14.209], [1.561, 8.632, 9.756], [5.818, 10.26, 13.033], [1.655, 8.47, 8.157], [7.398, 9.168, 8.62], [4.547, 10.212, 11.996], [9.085, 1.565, 12.978], [2.855, 3.232, 12.12], [3.836, 0.393, 6.388], [2.869, 3.189, 7.619], [4.264, 8.638, 11.835], [0.127, 3.354, 7.922], [3.412, 7.264, 11.615], [7.943, 5.652, 6.34], [7.91, 9.407, 5.52], [0.128, 8.83, 10.387], [6.96, 10.434, 7.7], [2.372, 7.366, 10.389], [5.672, 6.67, 7.983], [6.789, 10.482, 6.079], [5.194, 10.15, 5.838], [2.542, 9.894, 9.969], [0.042, 1.851, 13.657], [5.534, 3.272, 6.745], [0.97, 2.119, 14.91], [0.074, 8.82, 6.043], [6.182, 8.06, 8.679], [6.534, 6.389, 6.652], [7.602, 4.289, 5.467], [2.514, 9.981, 6.137], [3.943, 3.288, 6.389], [4.831, 0.375, 10.528], [9.007, 8.393, 6.246], [3.453, 2.161, 13.202], [3.984, 0.674, 7.994], [2.973, 6.073, 6.558], [8.116, 2.613, 7.37], [3.692, 1.853, 5.635], [9.101, 5.397, 11.786], [1.854, 4.257, 9.711], [9.042, 3.619, 8.218], [3.614, 4.779, 5.735], [7.008, 1.477, 5.434], [4.446, 3.741, 10.172], [8.846, 6.849, 5.693], [6.21, 2.447, 16.33], [7.936, 6.654, 14.392], [8.65, 8.45, 7.844], [5.913, 5.393, 8.951], [3.536, 0.562, 9.545], [8.497, 2.901, 12.291], [8.291, 4.124, 11.273], [7.527, 3.374, 16.615], [5.41, 4.994, 10.452], [9.915, 4.426, 18.265], [6.705, 4.535, 11.276], [7.038, 2.917, 6.204], [7.827, 9.57, 10.068], [1.665, 5.462, 7.309], [8.303, 4.149, 15.468], [0.474, 5.979, 23.559], [6.448, 0.389, 18.51], [2.77, 4.097, 19.352], [8.114, 7.72, 21.55], [5.393, 0.724, 21.746], [0.436, 7.762, 18.652], [8.158, 2.468, 23.505], [1.517, 5.777, 19.248], [0.468, 2.479, 23.564], [8.197, 0.938, 19.313], [7.986, 7.557, 19.334], [9.142, 5.918, 15.763], [5.284, 6.095, 18.43], [0.466, 9.481, 23.566], [6.866, 4.219, 23.132], [2.478, 7.822, 19.404], [9.99, 0.579, 18.303], [6.383, 7.939, 18.194], [1.282, 8.568, 15.181], [6.807, 5.913, 19.772], [8.114, 4.217, 21.547], [8.158, 9.465, 23.511], [5.393, 4.224, 21.742], [1.616, 7.73, 23.136], [0.143, 0.727, 21.748], [5.35, 2.263, 18.341], [2.864, 7.736, 21.55], [4.018, 2.39, 19.933], [8.517, 2.427, 17.52], [8.114, 0.716, 21.552], [5.393, 7.728, 21.744], [9.367, 2.55, 19.948], [6.204, 1.015, 14.663], [0.141, 7.729, 21.75], [4.278, 2.475, 22.031], [6.864, 7.72, 23.135], [0.498, 5.988, 16.785], [0.452, 3.454, 15.718], [1.614, 0.729, 23.14], [8.163, 5.964, 23.505], [9.529, 2.474, 22.034], [3.704, 9.605, 15.941], [5.717, 2.473, 23.559], [2.909, 9.481, 23.51], [4.459, 4.217, 18.157], [4.002, 0.839, 17.884], [8.155, 4.217, 19.416], [5.035, 9.523, 17.457], [0.199, 2.517, 17.823], [2.006, 3.72, 17.532], [3.974, 9.41, 19.828], [2.676, 0.537, 19.468], [2.865, 4.227, 21.546], [2.914, 5.979, 23.5], [2.912, 2.482, 23.508], [9.531, 5.973, 22.033], [1.345, 9.565, 20.208], [3.88, 7.546, 17.879], [3.961, 6.015, 19.936], [9.527, 9.476, 22.037], [6.863, 0.719, 23.137], [8.966, 9.386, 19.745], [5.721, 5.973, 23.556], [4.281, 5.976, 22.028], [1.511, 2.259, 19.37], [0.143, 4.224, 21.748], [9.41, 6.051, 19.91], [2.591, 5.838, 15.249], [1.619, 4.227, 23.134], [4.277, 9.477, 22.035], [5.716, 9.472, 23.563], [2.864, 0.733, 21.553], [2.497, 2.392, 14.486], [6.249, 10.017, 15.954], [6.84, 2.636, 19.635], [1.048, 0.99, 16.091], [10.426, 6.326, 14.161], [3.343, 0.608, 12.66], [6.986, 4.544, 17.657], [1.822, 9.735, 17.921], [9.155, 9.376, 11.17], [8.67, 8.206, 12.387], [6.644, 8.278, 13.71], [1.642, 4.766, 16.195], [1.557, 7.056, 14.392], [4.965, 2.306, 13.718], [4.403, 7.329, 14.944], [2.594, 7.045, 12.969], [1.965, 9.827, 16.129], [0.19, 9.524, 18.845], [9.11, 6.649, 12.954]]}, "structure_after_r2SCAN": {"cell_angstrom": [10.5, 10.5, 29.0], "elements": "O O Si O O Si O O O O Si Si O Si O O Si Si Si O Si O O O Si Si O O O O Si Si O O O O Si O O O O O Si O Si Si O Si O O O O Si O O O O O O O O Si O Si Si Si O O Si O O O O O Hf O O O O O O Hf Hf Hf Hf O Hf Hf O O O O O O O Hf O Hf O O O O O O Hf O Hf Hf O O Hf O Hf O O O O O Hf Hf Hf O O Hf O O O Hf O O O Hf Hf O O Hf O O O O Hf Hf O O O O O O O O O O Al O Hg Al Al O Hg O Al Al Al", "tags": "1001110011011110011100101001010001101000000101000011000101100111111101012112212121111221111122222121122112221122212211111111222211122122121122221111111111111111111", "positions_angstrom": [[8.884, 6.772, 17.64], [4.109, 6.675, 7.564], [1.584, 4.051, 8.087], [9.166, 0.534, 11.843], [4.611, 6.14, 11.203], [2.909, 3.285, 10.514], [2.352, 7.379, 5.81], [8.678, 5.124, 7.704], [2.676, 1.804, 9.957], [8.755, 3.58, 9.805], [1.629, 8.667, 6.531], [0.051, 6.068, 18.435], [8.048, 1.282, 14.172], [1.648, 8.676, 9.738], [5.867, 10.33, 13.044], [1.655, 8.47, 8.157], [7.398, 9.168, 8.62], [4.638, 10.262, 11.946], [9.088, 1.646, 12.943], [2.84, 3.181, 12.14], [3.836, 0.393, 6.388], [2.869, 3.189, 7.619], [4.392, 8.653, 11.838], [0.127, 3.354, 7.922], [3.53, 7.275, 11.566], [7.943, 5.652, 6.34], [7.91, 9.407, 5.52], [0.242, 9.06, 10.318], [6.96, 10.434, 7.7], [2.346, 7.385, 10.492], [5.672, 6.67, 7.983], [6.789, 10.482, 6.079], [5.194, 10.15, 5.838], [2.768, 9.805, 9.974], [0.065, 1.772, 13.607], [5.534, 3.272, 6.745], [0.944, 1.931, 14.915], [0.074, 8.82, 6.043], [6.182, 8.06, 8.679], [6.534, 6.389, 6.652], [7.602, 4.289, 5.467], [2.514, 9.981, 6.137], [3.943, 3.288, 6.389], [4.933, 0.459, 10.517], [9.007, 8.393, 6.246], [3.435, 2.127, 13.233], [3.984, 0.674, 7.994], [2.973, 6.073, 6.558], [8.116, 2.613, 7.37], [3.692, 1.853, 5.635], [9.036, 5.538, 11.656], [1.845, 4.227, 9.724], [9.042, 3.619, 8.218], [3.614, 4.779, 5.735], [7.008, 1.477, 5.434], [4.423, 3.722, 10.189], [8.846, 6.849, 5.693], [6.267, 2.488, 16.329], [8.019, 6.924, 14.324], [8.65, 8.45, 7.844], [5.913, 5.393, 8.951], [3.611, 0.578, 9.538], [8.613, 3.073, 12.377], [8.303, 4.178, 11.248], [7.577, 3.429, 16.642], [5.428, 4.947, 10.425], [9.95, 4.402, 18.346], [6.695, 4.465, 11.274], [7.038, 2.917, 6.204], [7.827, 9.51, 10.094], [1.665, 5.462, 7.309], [8.3, 4.287, 15.504], [0.534, 5.935, 23.577], [6.52, 0.327, 18.503], [2.81, 4.06, 19.373], [8.174, 7.676, 21.568], [5.454, 0.68, 21.763], [0.497, 7.724, 18.602], [8.219, 2.424, 23.523], [1.566, 5.746, 19.231], [0.529, 2.435, 23.582], [8.244, 0.877, 19.362], [8.039, 7.527, 19.386], [9.137, 6.051, 15.736], [5.329, 6.065, 18.459], [0.527, 9.437, 23.583], [6.927, 4.175, 23.15], [2.547, 7.781, 19.412], [10.029, 0.532, 18.326], [6.447, 7.939, 18.237], [1.493, 8.329, 15.195], [6.845, 5.896, 19.802], [8.175, 4.173, 21.565], [8.219, 9.421, 23.529], [5.454, 4.18, 21.76], [1.676, 7.686, 23.154], [0.204, 0.683, 21.766], [5.395, 2.257, 18.366], [2.924, 7.692, 21.567], [4.079, 2.348, 19.94], [8.541, 2.446, 17.52], [8.174, 0.672, 21.57], [5.454, 7.684, 21.762], [9.418, 2.502, 19.938], [6.224, 1.098, 14.738], [0.202, 7.685, 21.767], [4.339, 2.431, 22.049], [6.925, 7.676, 23.153], [0.482, 5.872, 16.744], [0.402, 3.191, 15.82], [1.674, 0.685, 23.157], [8.224, 5.92, 23.523], [9.59, 2.43, 22.052], [3.712, 9.721, 15.954], [5.778, 2.429, 23.577], [2.97, 9.437, 23.528], [4.491, 4.181, 18.181], [4.085, 0.8, 17.904], [8.182, 4.191, 19.46], [5.147, 9.498, 17.566], [0.185, 2.504, 17.959], [1.994, 3.647, 17.586], [4.059, 9.378, 19.822], [2.737, 0.504, 19.502], [2.925, 4.183, 21.564], [2.975, 5.935, 23.518], [2.972, 2.438, 23.526], [9.592, 5.929, 22.051], [1.414, 9.51, 20.223], [3.963, 7.56, 17.868], [3.999, 5.996, 19.936], [9.588, 9.432, 22.055], [6.923, 0.675, 23.154], [9.036, 9.343, 19.779], [5.781, 5.929, 23.574], [4.342, 5.932, 22.046], [1.567, 2.207, 19.447], [0.204, 4.18, 21.766], [9.46, 6.046, 19.917], [2.53, 5.464, 15.126], [1.679, 4.183, 23.152], [4.337, 9.433, 22.053], [5.777, 9.428, 23.581], [2.925, 0.689, 21.571], [2.474, 2.26, 14.52], [6.222, 9.979, 15.909], [6.892, 2.575, 19.653], [0.988, 0.691, 15.943], [10.46, 6.243, 14.096], [3.401, 0.56, 12.665], [7.0, 4.537, 17.715], [1.886, 9.695, 17.944], [9.26, 9.507, 11.07], [9.073, 8.321, 12.363], [7.217, 8.75, 13.442], [1.573, 4.556, 16.17], [1.628, 6.749, 14.432], [4.944, 2.306, 13.753], [3.886, 8.42, 14.398], [2.849, 7.068, 13.056], [1.914, 9.703, 16.178], [0.242, 9.48, 18.877], [9.221, 6.695, 12.888]]}, "run_times": ["melt and quench of 2 cells with the learned potential PET-MAD, 64 runs (163 atoms): 2,232 to 5,127 s each on 4 vCPUs (AMD EPYC, Intel Xeon).", "r²SCAN relaxation, 123 runs (163 atoms): 96 to 1,731 s each on 16 vCPUs (AMD EPYC, Intel Xeon).", "HSE06 single point, 3 runs (163 atoms): 412 to 767 s each on 16 vCPUs (AMD EPYC, Intel Xeon)."]}